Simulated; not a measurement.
{"material": "amorphous SiO₂/largely crystalline HfO₂ with an oxide layer of 75% C and 25% Dy", "family": "dipole layers between amorphous silica and largely crystalline hafnia", "design": {"dopant": "Dy", "codopant": "C", "share": 75}, "added_cations_1e14_per_cm2": {"C": 5.44, "Dy": 1.81}, "method": "Learned potentials made this structure. NEP89 quenched the two films, and PET-MAD relaxed them, and then, with every mass set to 25 u, melted the middle of the stack at 5000 K, held it at 3200 K for 4.5 ps, cooled it to 1400 K in 9 ps and then to 100 K, and relaxed it. r²SCAN in our DFT code at 500 eV (PAW, Γ point, dipole correction) then relaxed it for up to 12 steps, towards 0.12 eV/Å. Atoms tagged 0 stayed where the potentials put them, and those tagged 2 moved as one body. The undoped stacks' and crystalline oxides' values were calculated beforehand in our DFT code, with the same PAW files. A threshold shift is the vacuum step of a blank, which is the same stack with a layer of HfO₂, less this stack's. The learned potential is poor for open 4f shells, so it melted Y in place of Dy, and only the DFT relaxation tells the two apart. There Dy is trivalent, with its 4f electrons held in the core, so their levels are left out of the gap. In trials with C alone, no chain of bonds joined the silica to the hafnia in 12 of 16 cells. The shift of such a cell is that of two separate faces with the oxide between them, and not of a bonded gate stack. About half of the carbon was free CO₂.", "check_against_measurements": "This method missed its check: for six elements, differences between mean shifts were 0.32 V off, where 0.25 was allowed and predicting no change gives 0.44. That supports a large change's direction, and not its size. The other quantities are unchecked. No measured shift was compared for C. Measured with Dy alone, in other stacks: about −0.25 V from a 1 nm cap, of which an unknown share reached the interface (Van Elshocht et al., Journal of Vacuum Science and Technology B 27, 209, 2009).", "limits": "There is no silicon channel, gate metal or fixed charge, and the layer was put at the interface by hand. The potentials have no explicit long-range electrostatics. PET-MAD's energies favour large dipoles more than r²SCAN's do, so it probably exaggerates differences between layers. The slab's free faces can set its gap. The melt's height is fixed by an assumed volume for each oxide, which the added thickness mostly repeats.", "note": "This is one small glass. Its step scatters from glass to glass by 0.6 to 1.2 V, depending on the layer, so only the mean of many is a prediction. A state's shares are as our DFT code divides it among the atoms, and another division would give other shares.", "caution": "Some of these results are doubtful; see the notes after them.", "zero_of_the_shifts": "The blank only adds HfO₂ to HfO₂, which should shift nothing, yet its vacuum step lies 0.26 ± 0.05 V from that of the stack with no layer, for an unknown cause. So the zero of these shifts is unsure by about that much, and those from the blank were mostly more negative than the measured ones.", "r2SCAN": {"vacuum_step_hafnia_less_silica_eV": -2.245, "slab_gap_eV": 3.9, "highest_filled_state_shares": {"O": 0.95, "Si": 0.01, "Hf": 0.01, "C": 0.02, "Dy": 0.02}, "lowest_empty_state_shares": {"O": 0.4, "Si": 0.0, "Hf": 0.59, "C": 0.0, "Dy": 0.0}, "threshold_shift_V": 1.229, "largest_force_left_eV_per_angstrom": 0.49, "dopants": {"C": {"effective_coordination_number": 2.16, "oxygen_bond_angstrom": 1.181, "share_of_its_oxygens_on_Si": 0.0, "share_of_its_oxygens_on_Hf": 0.31}, "Dy": {"effective_coordination_number": 4.76, "oxygen_bond_angstrom": 2.215, "share_of_its_oxygens_on_Si": 0.62, "share_of_its_oxygens_on_Hf": 0.0}}, "Si_O_Si_bridges": 44, "oxygens_on_one_Si": 8, "O_O_bonds": 0}, "structure_from_the_learned_potentials": {"cell_angstrom": [10.5, 10.5, 30.0], "elements": "O Si O O O Si Si Si Si O O Si O O O O Si O O O O O O Si O Si O O O O O Si O O O O Si O O Si O O Si O Si Si O O O Si Si Si Si O Si Si O Si O O O Si Si O O O O O O O O O O Hf O O O Hf Hf Hf O O O Hf O O O O Hf Hf Hf Hf O Hf Hf O O O O O Hf Hf O O O Hf Hf Hf O O O O O O O Hf O O O O O O O Hf O O Hf Hf Hf O O Hf O O O O Hf O O O O O O Hf O O C O C Dy Dy O C O O O O C O O C O C O O O O", "tags": "10011101111111000001100011010111011110101011100001010001110100000111000122221112212121111111212211222121222122221112111221121212211122112211221211111111111111111111111", "positions_angstrom": [[3.589, 10.499, 9.983], [4.524, 10.298, 5.821], [1.972, 4.996, 6.367], [5.539, 1.487, 11.214], [2.071, 4.641, 10.757], [6.458, 1.475, 12.574], [3.104, 3.962, 6.937], [9.775, 6.202, 12.1], [6.39, 7.897, 10.214], [0.856, 8.305, 10.508], [8.498, 5.383, 12.705], [0.522, 8.793, 12.077], [5.355, 8.153, 17.159], [5.518, 1.027, 13.802], [4.598, 0.019, 7.459], [3.506, 0.895, 5.158], [0.924, 6.164, 6.832], [7.426, 4.479, 6.214], [9.435, 8.549, 8.531], [4.605, 5.006, 10.591], [7.625, 8.706, 10.923], [1.912, 10.171, 6.762], [0.801, 6.593, 8.401], [9.848, 1.529, 6.165], [10.013, 7.662, 12.752], [7.208, 4.466, 12.311], [3.828, 8.836, 5.597], [3.282, 1.038, 15.71], [4.62, 3.964, 6.27], [0.577, 5.4, 12.624], [5.861, 5.264, 12.799], [10.414, 7.489, 9.447], [3.237, 8.404, 8.115], [2.152, 2.808, 17.346], [5.368, 7.43, 11.412], [3.276, 6.202, 12.518], [3.932, 1.261, 10.977], [7.57, 10.186, 7.414], [7.066, 2.973, 12.942], [2.565, 8.672, 6.641], [9.95, 9.999, 11.85], [9.697, 3.078, 6.572], [3.35, 1.709, 17.221], [7.308, 4.258, 10.727], [4.75, 6.006, 11.858], [2.15, 1.126, 6.04], [9.974, 0.565, 7.478], [9.91, 5.659, 6.448], [6.497, 2.114, 6.801], [3.38, 4.162, 9.947], [7.138, 0.727, 6.23], [8.471, 10.093, 11.204], [8.919, 4.444, 6.92], [8.658, 4.427, 8.538], [4.135, 9.626, 8.744], [7.27, 4.946, 9.284], [5.511, 8.873, 9.274], [2.104, 5.012, 12.345], [6.092, 4.233, 8.416], [3.27, 1.06, 12.446], [2.488, 2.455, 6.936], [8.942, 10.105, 8.296], [6.124, 3.7, 6.873], [1.508, 7.546, 6.158], [8.492, 1.073, 5.386], [6.96, 6.559, 9.438], [8.647, 0.277, 9.74], [9.636, 6.429, 10.465], [3.309, 4.565, 8.402], [6.03, 0.002, 5.285], [0.724, 1.404, 5.308], [3.475, 2.566, 10.139], [3.588, 2.684, 23.024], [5.338, 3.8, 23.306], [0.091, 5.211, 22.824], [5.332, 5.171, 24.775], [2.007, 6.524, 20.633], [7.066, 0.241, 20.687], [7.071, 5.465, 20.656], [7.091, 1.218, 24.415], [7.089, 10.461, 22.833], [8.83, 1.369, 21.034], [1.837, 10.421, 24.787], [5.523, 2.83, 19.28], [7.086, 7.935, 23.016], [5.364, 9.307, 21.071], [1.786, 9.263, 21.132], [0.01, 9.359, 19.282], [1.64, 8.101, 19.441], [3.531, 0.024, 20.569], [0.094, 5.43, 20.676], [1.716, 2.742, 19.358], [3.576, 5.211, 22.824], [8.866, 2.778, 19.531], [8.842, 3.799, 23.309], [8.835, 5.174, 24.776], [1.903, 1.299, 20.877], [5.432, 4.076, 21.174], [8.844, 10.422, 24.785], [5.339, 10.422, 24.789], [5.336, 9.052, 23.316], [3.59, 5.187, 20.776], [3.585, 10.46, 22.832], [3.541, 8.845, 19.254], [0.091, 2.684, 23.026], [3.582, 6.462, 24.409], [1.839, 3.802, 23.312], [0.072, 0.264, 20.737], [0.09, 10.462, 22.828], [0.084, 7.936, 23.019], [5.342, 2.364, 24.835], [1.831, 7.615, 24.839], [8.842, 4.075, 21.138], [5.081, 6.499, 20.351], [5.164, 1.299, 20.581], [3.59, 1.215, 24.415], [9.005, 2.829, 17.077], [8.832, 6.585, 21.041], [3.479, 8.709, 16.045], [1.841, 2.364, 24.842], [5.336, 7.612, 24.837], [10.484, 6.851, 19.152], [7.213, 1.611, 19.142], [7.083, 6.465, 24.405], [0.086, 4.079, 19.188], [7.081, 5.21, 22.82], [5.538, 8.152, 19.217], [8.836, 9.052, 23.312], [0.09, 1.213, 24.416], [0.005, 1.575, 19.155], [7.205, 6.877, 19.144], [8.837, 8.044, 19.623], [7.092, 2.685, 23.022], [8.832, 7.614, 24.836], [7.182, 9.383, 19.201], [1.76, 4.044, 21.168], [1.834, 9.052, 23.312], [3.584, 7.935, 23.025], [3.076, 0.918, 18.663], [8.786, 8.0, 17.074], [1.835, 5.172, 24.786], [8.84, 2.365, 24.842], [8.806, 9.336, 21.203], [0.084, 6.466, 24.409], [7.153, 4.106, 19.172], [4.85, 2.349, 17.433], [2.044, 5.937, 16.91], [8.129, 6.048, 16.015], [4.737, 8.466, 16.048], [3.613, 9.762, 13.994], [3.862, 2.464, 14.139], [5.262, 4.155, 15.242], [9.675, 2.85, 16.119], [3.612, 3.767, 19.389], [0.267, 10.41, 16.051], [1.144, 8.54, 17.088], [5.369, 8.556, 14.944], [0.699, 9.488, 16.576], [5.405, 5.272, 17.259], [2.587, 3.856, 13.321], [5.335, 4.69, 16.272], [1.803, 9.097, 12.984], [8.438, 7.024, 16.536], [7.687, 0.5, 12.269], [10.301, 2.88, 15.157], [1.523, 5.548, 15.966], [2.57, 6.334, 17.875]]}, "structure_after_r2SCAN": {"cell_angstrom": [10.5, 10.5, 30.0], "elements": "O Si O O O Si Si Si Si O O Si O O O O Si O O O O O O Si O Si O O O O O Si O O O O Si O O Si O O Si O Si Si O O O Si Si Si Si O Si Si O Si O O O Si Si O O O O O O O O O O Hf O O O Hf Hf Hf O O O Hf O O O O Hf Hf Hf Hf O Hf Hf O O O O O Hf Hf O O O Hf Hf Hf O O O O O O O Hf O O O O O O O Hf O O Hf Hf Hf O O Hf O O O O Hf O O O O O O Hf O O C O C Dy Dy O C O O O O C O O C O C O O O O", "tags": "10011101111111000001100011010111011110101011100001010001110100000111000122221112212121111111212211222121222122221112111221121212211122112211221211111111111111111111111", "positions_angstrom": [[3.573, 10.498, 9.963], [4.524, 10.298, 5.821], [1.972, 4.996, 6.367], [5.389, 1.653, 11.218], [2.022, 4.739, 10.75], [6.332, 1.552, 12.557], [3.104, 3.962, 6.937], [9.734, 6.176, 12.069], [6.356, 7.873, 10.169], [0.712, 8.317, 10.509], [8.551, 5.273, 12.712], [0.249, 8.777, 12.031], [4.832, 7.553, 16.67], [5.409, 1.157, 13.804], [4.598, 0.019, 7.459], [3.506, 0.895, 5.158], [0.924, 6.164, 6.832], [7.426, 4.479, 6.214], [9.435, 8.549, 8.531], [4.568, 4.905, 10.646], [7.576, 8.682, 10.879], [1.912, 10.171, 6.762], [0.801, 6.593, 8.401], [9.848, 1.529, 6.165], [9.722, 7.666, 12.679], [7.218, 4.452, 12.297], [3.828, 8.836, 5.597], [2.679, 0.509, 15.213], [4.62, 3.964, 6.27], [0.615, 5.581, 12.653], [5.914, 5.308, 12.77], [10.362, 7.455, 9.423], [3.237, 8.404, 8.115], [1.319, 2.181, 16.791], [5.305, 7.398, 11.331], [3.305, 6.197, 12.56], [3.822, 1.295, 10.928], [7.57, 10.186, 7.414], [7.077, 2.971, 12.922], [2.565, 8.672, 6.641], [9.772, 10.047, 11.864], [9.697, 3.078, 6.572], [2.598, 1.186, 16.688], [7.303, 4.268, 10.713], [4.753, 5.973, 11.854], [2.15, 1.126, 6.04], [9.974, 0.565, 7.478], [9.91, 5.659, 6.448], [6.497, 2.114, 6.801], [3.301, 4.17, 9.949], [7.138, 0.727, 6.23], [8.32, 10.114, 11.167], [8.919, 4.444, 6.92], [8.658, 4.427, 8.538], [4.135, 9.626, 8.744], [7.271, 4.942, 9.27], [5.507, 8.882, 9.25], [2.094, 5.056, 12.351], [6.092, 4.233, 8.416], [3.139, 0.974, 12.357], [2.488, 2.455, 6.936], [8.942, 10.105, 8.296], [6.124, 3.7, 6.873], [1.508, 7.546, 6.158], [8.492, 1.073, 5.386], [6.946, 6.552, 9.395], [8.579, 0.291, 9.718], [9.611, 6.358, 10.427], [3.309, 4.565, 8.402], [6.03, 0.002, 5.285], [0.724, 1.404, 5.308], [3.271, 2.567, 10.111], [2.786, 2.113, 22.416], [4.536, 3.23, 22.697], [-0.711, 4.64, 22.215], [4.529, 4.601, 24.166], [1.235, 5.952, 19.944], [6.26, -0.303, 20.096], [6.291, 4.889, 20.062], [6.289, 0.647, 23.806], [6.286, 9.89, 22.224], [8.021, 0.807, 20.415], [1.035, 9.85, 24.178], [4.704, 2.273, 18.704], [6.283, 7.364, 22.407], [4.557, 8.747, 20.502], [0.987, 8.68, 20.505], [-0.771, 8.806, 18.643], [0.855, 7.552, 18.77], [2.754, -0.555, 19.983], [-0.697, 4.881, 20.062], [0.892, 2.193, 18.786], [2.774, 4.641, 22.215], [8.046, 2.207, 18.91], [8.04, 3.228, 22.7], [8.033, 4.603, 24.167], [1.106, 0.719, 20.252], [4.635, 3.487, 20.558], [8.041, 9.851, 24.176], [4.536, 9.851, 24.18], [4.534, 8.481, 22.707], [2.793, 4.633, 20.176], [2.783, 9.889, 22.223], [2.774, 8.264, 18.648], [-0.712, 2.114, 22.418], [2.78, 5.892, 23.8], [1.036, 3.231, 22.703], [-0.73, -0.316, 20.12], [-0.712, 9.891, 22.219], [-0.718, 7.365, 22.41], [4.54, 1.794, 24.226], [1.028, 7.044, 24.23], [8.033, 3.507, 20.522], [4.321, 5.937, 19.862], [4.382, 0.74, 20.033], [2.787, 0.644, 23.806], [8.124, 2.327, 16.497], [8.06, 6.023, 20.442], [3.052, 8.198, 15.496], [1.039, 1.793, 24.234], [4.534, 7.041, 24.228], [9.69, 6.298, 18.534], [6.378, 1.051, 18.535], [6.281, 5.894, 23.796], [-0.72, 3.525, 18.588], [6.279, 4.64, 22.211], [4.767, 7.567, 18.696], [8.034, 8.482, 22.703], [-0.712, 0.642, 23.807], [-0.804, 1.014, 18.557], [6.43, 6.302, 18.579], [8.054, 7.488, 19.014], [6.29, 2.114, 22.413], [8.03, 7.043, 24.227], [6.384, 8.823, 18.657], [0.952, 3.491, 20.576], [1.032, 8.482, 22.704], [2.782, 7.364, 22.416], [2.478, 0.387, 18.111], [7.98, 7.604, 16.54], [1.033, 4.602, 24.177], [8.037, 1.794, 24.233], [8.046, 8.772, 20.602], [-0.718, 5.895, 23.8], [6.326, 3.543, 18.561], [4.026, 2.024, 16.756], [0.81, 5.346, 16.333], [7.072, 5.768, 15.454], [4.305, 8.013, 15.566], [3.35, 9.539, 13.664], [3.598, 2.262, 14.138], [4.847, 4.159, 15.028], [8.847, 2.309, 15.57], [2.785, 3.201, 18.814], [-0.597, 9.934, 15.429], [0.509, 8.146, 16.406], [5.06, 8.29, 14.575], [-0.049, 9.05, 15.913], [4.325, 4.963, 17.144], [2.509, 3.83, 13.274], [4.59, 4.564, 16.091], [1.505, 8.982, 12.953], [7.497, 6.694, 15.984], [7.452, 0.467, 12.201], [9.526, 2.3, 14.646], [0.08, 4.945, 15.539], [1.568, 5.764, 17.134]]}, "notes_on_the_results": {"known_limit": "Where our DFT code holds a lanthanide's 4f shell in the core, it uses pslibrary's PAW files with an added f projector. That projector was set by agreement with VASP, so a repeat in VASP isn't wholly independent. "}, "run_times": ["melt and quench of 2 cells with the learned potential PET-MAD, 64 runs (167 atoms): 2,157 to 5,094 s each on 4 vCPUs (AMD EPYC, Intel Xeon).", "r²SCAN relaxation in our DFT code, 122 runs (167 atoms): 182 to 1,385 s each on 16 vCPUs (AMD EPYC, Intel Xeon).", "HSE06 single point in our DFT code, 4 runs (167 atoms): 470 to 719 s each on 16 vCPUs (AMD EPYC).", "r²SCAN relaxation in our DFT code (167 atoms): 643 s on 16 vCPUs (AMD EPYC)."]}